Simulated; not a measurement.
{"formula": "Y5Cu", "space_group": "P4/mmm", "property": "a calculation that gave no result", "of": {"calculation": "magnetocrystalline anisotropy", "settings": {"functional": "r2SCAN", "self-consistent": false}}, "method": {"name": "magnetocrystalline anisotropy, for the crystal as relaxed in r²SCAN", "program": "dft"}, "notes": ["The remaining notes are on the crystal's structure and ground state.", "r²SCAN can give a metal moments that are too large, or that the real one lacks, and can choose the wrong order."], "caution": "The crystal's structure or ground state is in some doubt; see the notes after the results.", "structure": {"cell": {"a": 3.553, "c": 13.918}, "sites": [["Y", "1a", 0, 0, 0], ["Y", "2g", 0, 0, 0.38], ["Y", "2h", 0.5, 0.5, 0.1869], ["Cu", "1d", 0.5, 0.5, 0.5]], "relaxed_in": "r²SCAN", "starting_structure": "a calculated one from the Alexandria database"}, "ground_state": {"method": "r²SCAN", "program": "dft", "energy_above_hull_meV_per_atom": 59, "magnetic_order": "antiferromagnetic"}, "notes_on_the_results": {"notes": ["The anisotropy is not settled, since the spins' response to spin–orbit coupling could not be solved.", "The remaining notes are on the crystal's structure and ground state.", "In its magnetic order, a distortion shifts atoms by up to 0.01 Å, which is averaged out in the structure that is given."]}, "run_times": {"this_calculation": ["r²SCAN single point with force-theorem magnetic anisotropy, stopped by an error (12 atoms, 140 k-points, spin-polarised): 4.8 min on 16 vCPUs (AMD EPYC)."]}}